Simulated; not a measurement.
{"formula": "Fe2Rh", "space_group": "Cmmm", "property": "magnetic moments under pressure", "method": {"name": "r²SCAN, from cells of slightly less and more volume with the shape and atoms relaxed, at 0 K", "program": "dft", "known_error": "In our tests of r²SCAN on three strongly magnetic metals, the net moment's fall with pressure was within 12% of the measured one in two of them, but three times too small in YFe₂, and in 29 crystals whose d ln m/d ln V was 1 or more, another meta-GGA found no magnetic order in half, and typically differed by a factor of two in the rest."}, "notes": ["The remaining notes are on the crystal's structure and ground state.", "r²SCAN can give a metal moments that are too large, or that the real one lacks, and can choose the wrong order."], "caution": "The crystal's structure or ground state is in some doubt; see the notes after the results.", "structure": {"cell": {"a": 4.185, "b": 12.511, "c": 2.946}, "sites": [["Fe", "2a", 0, 0, 0], ["Fe", "2c", 0.5, 0, 0.5], ["Fe", "4i", 0, 0.3388, 0], ["Rh", "4j", 0, 0.1669, 0.5]], "relaxed_in": "r²SCAN", "starting_structure": "a calculated one from the Alexandria database"}, "values": {"log_moment_slope_with_log_volume": 0.32, "hydrostatic_bulk_modulus_GPa": 208}, "ground_state": {"method": "r²SCAN", "program": "dft", "energy_above_hull_meV_per_atom": 0, "magnetic_order": "ferromagnetic"}, "notes_on_the_results": {"notes": ["With 2% less and more volume (steps of 0.02 in ln V), and the shape and atoms relaxed, in the same magnetic order, the pressure changes by +4.35 and −3.96 GPa, which is a bulk modulus of 208 GPa. Each 1% of volume changes a by 0.33%, b by 0.34% and c by 0.33%.", "The integral of the spin density's size, which is 2.54 μB per atom, changes by −0.64% when squeezed and by +0.63% when stretched, so d ln m/d ln V is 0.32. The net moment changes by −0.026 and +0.024 μB per formula unit.", "The remaining notes are on the crystal's structure and ground state.", "The ground state leaves out spin–orbit coupling, which is strong on Rh, and can change or remove the moments, and with them the order and any gap."]}, "run_times": {"this_property": ["r²SCAN relaxation in a fixed cell, 6 runs (6 atoms, 1,056 k-points, spin-polarised): from 9 s to 27 s (both of those: 3 steps) on 16 vCPUs, summing to 2.0 min."]}}